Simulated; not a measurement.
{"formula": "BaSnF4", "space_group": "Amm2", "property": "spin–orbit splittings at the band edges", "method": {"name": "r²SCAN with spin–orbit coupling", "program": "dft", "known_error": "In our tests on 11 semiconductors with no atom heavier than tellurium, r²SCAN's split-off energies were typically 5% under the measured ones (in Carrier and Wei, arXiv:cond-mat/0403409), while its gaps are usually too narrow, and its spin splittings have had only one test against measurement (Sakano et al., arXiv:1205.3005)."}, "notes": ["The bands, and so the gap, were made self-consistent with spin–orbit coupling, with no atom moved.", "Coordinates of k are in the reciprocal axes of the conventional cell.", "The remaining notes are on the crystal's structure and ground state.", "The gap of a halide in r²SCAN is typically 25 to 35% too narrow, by our tests."], "caution": "The crystal's structure or ground state is in some doubt; see the notes after the results.", "structure": {"cell": {"a": 5.755, "b": 6.34, "c": 6.282}, "sites": [["Ba", "2a", 0, 0, 0], ["Sn", "2b", 0.5, 0, 0.4591], ["F", "8f", 0.2573, 0.2108, 0.2873]], "relaxed_in": "r²SCAN", "starting_structure": "a calculated one from the Alexandria database"}, "values": {"r²SCAN_gap_without_the_coupling_eV": 3.51, "r²SCAN_gap_with_the_coupling_eV": 3.5, "valence_top_at": "zone-boundary point k = (0.5, 1, 0)", "conduction_bottom_at": "zone-boundary point k = (0.5, 0, 0)", "valence_spin_splitting_meV": 0, "valence_spin_splitting_coefficient_α_eV_Å": "under 0.05", "conduction_spin_splitting_meV": 0, "conduction_spin_splitting_coefficient_α_eV_Å": 0.11}, "ground_state": {"method": "r²SCAN", "program": "dft", "energy_above_hull_meV_per_atom": 79, "magnetic_order": "none"}, "notes_on_the_results": {"notes": ["Without the coupling, neither edge is a threefold level that lies clear of the other bands, so no split-off energy is given.", "Spins at the valence edge: the band's two branches lie within 1 meV of each other. Near the zone-boundary point k = (0.5, 1, 0) they have no splitting that is linear in k, or one with a coefficient under 0.05 eV Å. The fit gives about 0.036, which is too small to be resolved here.", "Spins at the conduction edge: the band's two branches lie within 1 meV of each other. Near the zone-boundary point k = (0.5, 0, 0) they part by 2αk, with a linear coefficient α of 0.11 eV Å along [1 0 0] and next to nothing across it. The spins keep mostly to one axis, along [0 1 0]. Their component along it makes up 97% of their squared length, with each direction of k weighted by its splitting squared. Rashba's pattern makes up 34% of the spins' squared length, with the same weights.", "The remaining notes are on the crystal's structure and ground state.", "The crystal lies 79 meV per atom above another structure of this formula, one from the Materials Project in space group P4/nmm."]}, "run_times": {"this_property": ["r²SCAN+SOC single point with band energies (6 atoms, 72 k-points, with a search for the band edges over many further k-points): 14 s on 16 vCPUs (AMD EPYC)."]}}